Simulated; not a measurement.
{"formula": "InVF6", "space_group": "P-31c", "property": "relaxed structure and formation energy", "method": {"name": "r²SCAN+U (U = 1 eV on V)", "program": "dft", "known_error": "On oxides and halides with a U in our tests, it missed measured formation enthalpies by 0.03 eV per atom and volumes by 1% on average. Its competing phases and elements may have used any of our builds. Put on one zero, their energies agreed within 0.13 meV per atom in nine of ten, but about one magnetic run in fifty ended in another state."}, "notes": ["A learned potential took the relaxation's first steps, and DFT finished it. No distortion of lower symmetry was looked for, except any that an order of spins or orbitals brings, so the crystal may be unstable against one.", "The hull is built from a list of measured and predicted phases of these elements, in the same method. Most of those were relaxed by a learned potential and then loosely by DFT, which in a few left the potential's cell as it was.", "The energies of the metals with a U, and of O₂, F₂ and Cl₂, each have a shift that is fitted to measured formation enthalpies.", "In our tests on fluorides of Cr and Co, the method favoured the metal's higher valence by about 0.2 eV per metal atom, which bears on the energy above the hull.", "The formation energy is relative to tetragonal In, V's fitted energy and F₂'s fitted energy.", "Our list of phases has no other structure of this formula, so none was compared.", "In our tests on five chlorides and bromides, the gap in r²SCAN with a U was up to 1.5 eV too narrow. We have tested no fluoride, whose gap may be several eV too narrow.", "r²SCAN+U can choose the wrong magnetic order, or give one to a crystal that really has none."], "caution": "Some of these results are doubtful; see the notes after them.", "structure": {"cell": {"a": 5.061, "c": 9.472}, "sites": [["In", "2c", "1/3", "2/3", 0.25], ["V", "2b", 0, 0, 0], ["F", "12i", 0.0181, 0.3201, 0.1202]], "relaxed_in": "r²SCAN+U (U = 1 eV on V)", "before_relaxation": {"source": "a calculated one from the Alexandria database", "space_group": "P-31c", "cell": {"a": 5.186, "c": 9.634}, "sites": [["In", "2c", "1/3", "2/3", 0.25], ["V", "2b", 0, 0, 0], ["F", "12i", 0.0251, 0.3214, 0.1204]]}}, "values": {"formation_energy_eV_per_atom": -2.999, "energy_above_hull_meV_per_atom": 7, "band_gap_eV": 1.85, "gap_is_direct": false, "least_direct_gap_eV": 1.87, "density_g_per_cm3": 4.42, "volume_Å3_per_atom": 13.13, "magnetic_order": "ferromagnetic", "kind_of_order_is_decided_in_this_method": false, "net_moment_μB_per_formula_unit": 2.0, "dimensions_of_bonding": 3, "is_polar": false, "nearest_neighbours_Å": {"V–F": 1.94, "In–F": 2.08}, "neighbours": {"In": "6 F at 2.08 Å [InF₆ octahedron, angles 86 to 97°]", "V": "6 F at 1.94 Å [VF₆ octahedron]", "F": "1 V at 1.94 Å and 1 In at 2.08 Å (V–F–In 138°)"}, "shortest_distances_of_other_pairs_Å": {"In–V": 3.76}, "lowest_mixture_of_other_formulas": [{"formula": "InF3", "space_group": "R-3c", "share_of_atoms": 0.5, "formation_energy_eV_per_atom": -2.82, "structure_is_from": "the Materials Project"}, {"formula": "VF3", "space_group": "R-3c", "share_of_atoms": 0.5, "formation_energy_eV_per_atom": -3.192}], "energy_above_that_mixture_meV_per_atom": 7}, "notes_on_the_results": {"notes": ["Another state ties with parallel spins, which are shown by convention.", "The lowest orders that were compared lie within 1 meV per magnetic atom of each other, so in this method the crystal would order only below about 10 K, if at all, unless other pairs of spins couple more strongly.", "Through its 6 F, In shares corners with 6 V. Through its 6 F, V shares corners with 6 In.", "The magnetic order is undecided, since the lowest states are too close to rank with confidence.", "Occupations of the d shells' natural orbitals, out of 1 for each spin, with U = 1 eV on V: V, majority 0.99 × 2, 0.19 × 2, 0.11 and minority 0.17 × 2, 0.09, 0.07 × 2.", "The electrons with a U may settle in several states, and this is the lowest that a search found in this cell.", "The band gap is indirect, from Γ to M. Both edges of the gap belong to the majority spin. The least direct gap within one spin lies at Γ."]}, "run_times": {"relaxation_and_ground_state": ["The learned potential PET-OMat, first guess at the structure, which DFT may not use (16 atoms): 10 s on 4 vCPUs (Intel Xeon).", "r²SCAN+U single point, 9 runs (16 atoms): from 7 s (48 k-points, light settings) to 16 s (100 k-points, spin-polarised, light settings) on 4 vCPUs (AMD EPYC), summing to 1.7 min.", "r²SCAN+U single point, 7 runs (spin-polarised): from 9 s (32 atoms, 24 k-points, light settings) to 36 s (64 atoms, 24 k-points, light settings) on 16 vCPUs (AMD EPYC), summing to 2.1 min.", "r²SCAN+U search for the lowest filling of the orbitals, 2 runs (16 atoms, spin-polarised, light settings): 9 s (18 k-points) and 27 s (12 k-points) on 4 vCPUs (AMD EPYC).", "r²SCAN+U relaxation (16 atoms, 48 k-points, spin-polarised, 7 steps): 14 s on 16 vCPUs (AMD EPYC).", "r²SCAN+U single point with band energies, 2 runs (16 atoms, 256 k-points, spin-polarised): 10 s (bands at 10 k-points) and 17 s (bands at 51 k-points) on 16 vCPUs (AMD EPYC).", "Together these used 55 vCPU-minutes."]}}